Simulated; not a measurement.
{"series": "XPS lines: the dangling bonds of one stack, in a stack of Al₂O₃/SiO₂ on Si(001)", "what_changes": "its site. The atom with the hole differs too, as each member says", "about": "These values are gathered from the members' own records, and the series may have further members that aren't given here. A pair of members is compared in the methods that have both. The methods disagree on it if two put it in opposite orders, each by more than any stated margin, and it's otherwise too close to tell if one is within that margin. Signs are counted likewise. A percentage is null where the mean size is within the margin. Agreement between methods doesn't show that they're right.", "quantities": [{"quantity": "the change that the defect makes in an atom's O 1s binding energy, in eV, with the defect in charge −1", "methods_and_checks": ["XPS binding energies by ΔSCF in VASP 6.6.1, with plane waves to 420 eV and PAW potentials, in the screened hybrid HSE06, the meta-GGA r²SCAN and the GGA PBEsol, each self-consistent. A binding energy is the total energy with one core electron taken from one atom, less the ground state's, with the atoms held. The valence electrons relax about the hole. The hole is spherical and has no spin, and the other core electrons are frozen, so there are no multiplets, spin–orbit splittings, satellites or widths. The structures were relaxed beforehand in our DFT code's HSE06. The runs have the one k-point (¼, ¼, ¼). The electron leaves the cell, and the hole's periodic images are removed by this study's own solution of Komsa and Pasquarello's model, with the layers' calculated optical permittivities. That leaves a lone hole at its nearest interface, with the thick layer on each side going on for ever, and with any layer of under 8.5 Å between them as it is. No layer has free carriers. The defect has the lowest form that a search found near its site, from starts that were built by rule or proposed by learned potentials. It's named as it was built, and its bonds show what it became. Only a few of the added and near atoms have a hole. Most near ones were picked for a bond to an added atom or for the largest change of their potential in our DFT code, so they aren't typical. Each charge has the spin that a search for lower electronic states found in our DFT code, and keeps it with the hole. Of the charges that stayed at the defect, those given are up to three that HSE06 has lowest as the Fermi level crosses the gap of Si, with the one at its top, and the neutral one of a bare O vacancy. None under −4 was tried, and those over +4 only for some impurities and added protons. The defect's own images are removed by that model too, with static permittivities, and its cell is lined up with the clean stack at the far atoms. Each binding energy is calculated as a difference from the same line in a gas, and put on an absolute scale by the measured O 1s at 539.9 eV in H₂O (as given in Huang, J. Chem. Theory Comput., 20, 7990, 2024). A shift uses no measured value. The valence edge of Si is its bulk's, at the layer's middle in the clean stack, in each functional's own bands, and a crystal's includes spin–orbit coupling. Its distance from this cell's last filled level is our DFT code's, with r²SCAN's for PBEsol. A measurement from the Fermi level is higher by that level's height over the edge. Against measurements, this study's HSE06 values (r²SCAN's at metals) were off on average by 0.32 eV (28.4%) in 55 shifts of atoms at interfaces or defects (with the right sign in 50 of the 51 of 0.3 eV or more), 0.33 eV (12.1%) in 16 shifts between layers (with the right sign in 16 of the 16 of 0.3 eV or more) and 0.42 eV (42% of a typical shift of 1 eV) in 38 lines counted from another element's or from a metal's Fermi level. Our marks are 25% with nine right signs in ten for each of the first two groups, and 0.5 eV for the third. By those, the first misses. Without GeO₂'s values, whose miss led us to change Ge's PAW file, the first group was 0.29 eV (26.6%) off, and the first misses. 49 more measured values have no calculated one. A measured peak's assignment to a bonding is itself often inferred, and some were measured on another shell, as Ga's and Ge's 3d. Of the shifts in the first two groups, O's 12 were 0.50 eV (32.1%) off. As a test of the frozen core, HSE06's shifts between gas molecules were set against all-electron ΔSCF in PySCF: O 1s was, on average over 15 shifts, 0.02 eV (1%) off. Each value is one atom's, in one small model, and atoms of one bonding differ by a few tenths of an eV in a glass. The core is frozen but for the hole."], "members": [{"member": "a dangling bond on Si, backed by three Si (built at H102), 0.2 Å into the Si from interface 1: O105, 3.5 Å from the defect's centre, with bonds to two Si", "HSE06": -0.61, "r²SCAN": -0.58, "PBEsol": -0.5}, {"member": "a dangling bond on Si, backed by three Si (built at H112), 0.3 Å into the Si from interface 4: O111, 3.3 Å from the defect's centre, with bonds to two Si", "HSE06": -0.54, "r²SCAN": -0.52, "PBEsol": -0.44}], "agreement": {"margin": 0.1, "all methods": {"on_each_member's_sign": {"agree": 2, "disagree": 0}, "on_each_pair's_order": {"agree": 0, "disagree": 0, "too_close_to_tell": 1}}, "r²SCAN against HSE06": {"on_each_member's_sign": {"agree": 2, "disagree": 0}, "on_each_pair's_order": {"agree": 0, "disagree": 0, "too_close_to_tell": 1}, "mean_difference": 0.025, "mean_absolute_difference_as_percent_of_the_mean_size": 4.3, "mean_absolute_difference_in_changes_between_members_as_percent_of_their_mean_size": null}, "PBEsol against HSE06": {"on_each_member's_sign": {"agree": 2, "disagree": 0}, "on_each_pair's_order": {"agree": 0, "disagree": 0, "too_close_to_tell": 1}, "mean_difference": 0.105, "mean_absolute_difference_as_percent_of_the_mean_size": 18.3, "mean_absolute_difference_in_changes_between_members_as_percent_of_their_mean_size": null}}}, {"quantity": "the change that the defect makes in an atom's Si 2p binding energy, in eV, with the defect in charge −1", "methods_and_checks": ["XPS binding energies by ΔSCF in VASP 6.6.1, with plane waves to 420 eV and PAW potentials, in the screened hybrid HSE06, the meta-GGA r²SCAN and the GGA PBEsol, each self-consistent. A binding energy is the total energy with one core electron taken from one atom, less the ground state's, with the atoms held. The valence electrons relax about the hole. The hole is spherical and has no spin, and the other core electrons are frozen, so there are no multiplets, spin–orbit splittings, satellites or widths. The structures were relaxed beforehand in our DFT code's HSE06. The runs have the one k-point (¼, ¼, ¼). The electron leaves the cell, and the hole's periodic images are removed by this study's own solution of Komsa and Pasquarello's model, with the layers' calculated optical permittivities. That leaves a lone hole at its nearest interface, with the thick layer on each side going on for ever, and with any layer of under 8.5 Å between them as it is. No layer has free carriers. The defect has the lowest form that a search found near its site, from starts that were built by rule or proposed by learned potentials. It's named as it was built, and its bonds show what it became. Only a few of the added and near atoms have a hole. Most near ones were picked for a bond to an added atom or for the largest change of their potential in our DFT code, so they aren't typical. Each charge has the spin that a search for lower electronic states found in our DFT code, and keeps it with the hole. Of the charges that stayed at the defect, those given are up to three that HSE06 has lowest as the Fermi level crosses the gap of Si, with the one at its top, and the neutral one of a bare O vacancy. None under −4 was tried, and those over +4 only for some impurities and added protons. The defect's own images are removed by that model too, with static permittivities, and its cell is lined up with the clean stack at the far atoms. Each binding energy is calculated as a difference from the same line in a gas, and put on an absolute scale by the measured Si 2p at 107.3 eV in SiH₄ (as given in Ozaki, arXiv:1607.05544, 2016). A shift uses no measured value. The valence edge of Si is its bulk's, at the layer's middle in the clean stack, in each functional's own bands, and a crystal's includes spin–orbit coupling. Its distance from this cell's last filled level is our DFT code's, with r²SCAN's for PBEsol. A measurement from the Fermi level is higher by that level's height over the edge. Against measurements, this study's HSE06 values (r²SCAN's at metals) were off on average by 0.32 eV (28.4%) in 55 shifts of atoms at interfaces or defects (with the right sign in 50 of the 51 of 0.3 eV or more), 0.33 eV (12.1%) in 16 shifts between layers (with the right sign in 16 of the 16 of 0.3 eV or more) and 0.42 eV (42% of a typical shift of 1 eV) in 38 lines counted from another element's or from a metal's Fermi level. Our marks are 25% with nine right signs in ten for each of the first two groups, and 0.5 eV for the third. By those, the first misses. Without GeO₂'s values, whose miss led us to change Ge's PAW file, the first group was 0.29 eV (26.6%) off, and the first misses. 49 more measured values have no calculated one. A measured peak's assignment to a bonding is itself often inferred, and some were measured on another shell, as Ga's and Ge's 3d. Of the shifts in the first two groups, Si's 36 were 0.20 eV (10.8%) off. As a test of the frozen core, HSE06's shifts between gas molecules were set against all-electron ΔSCF in PySCF: Si 2p was, on average over 5 shifts, 0.26 eV (12%) too large. Each value is one atom's, in one small model, and atoms of one bonding differ by a few tenths of an eV in a glass. The core is frozen but for the hole."], "members": [{"member": "a dangling bond on Si, backed by three Si (built at H102), 0.2 Å into the Si from interface 1: Si91, 0.0 Å from the defect's centre, with bonds to three Si", "HSE06": -1.55, "r²SCAN": -1.52, "PBEsol": -1.28}, {"member": "a dangling bond on Si, backed by three Si (built at H112), 0.3 Å into the Si from interface 4: Si2, 0.0 Å from the defect's centre, with bonds to three Si", "HSE06": -1.48, "r²SCAN": -1.45, "PBEsol": -1.21}], "agreement": {"margin": 0.1, "all methods": {"on_each_member's_sign": {"agree": 2, "disagree": 0}, "on_each_pair's_order": {"agree": 0, "disagree": 0, "too_close_to_tell": 1}}, "r²SCAN against HSE06": {"on_each_member's_sign": {"agree": 2, "disagree": 0}, "on_each_pair's_order": {"agree": 0, "disagree": 0, "too_close_to_tell": 1}, "mean_difference": 0.03, "mean_absolute_difference_as_percent_of_the_mean_size": 2.0, "mean_absolute_difference_in_changes_between_members_as_percent_of_their_mean_size": null}, "PBEsol against HSE06": {"on_each_member's_sign": {"agree": 2, "disagree": 0}, "on_each_pair's_order": {"agree": 0, "disagree": 0, "too_close_to_tell": 1}, "mean_difference": 0.27, "mean_absolute_difference_as_percent_of_the_mean_size": 17.8, "mean_absolute_difference_in_changes_between_members_as_percent_of_their_mean_size": null}}}, {"quantity": "the change that the defect makes in an atom's O 1s binding energy, in eV, with the defect in charge 0", "methods_and_checks": ["XPS binding energies by ΔSCF in VASP 6.6.1, with plane waves to 420 eV and PAW potentials, in the screened hybrid HSE06, the meta-GGA r²SCAN and the GGA PBEsol, each self-consistent. A binding energy is the total energy with one core electron taken from one atom, less the ground state's, with the atoms held. The valence electrons relax about the hole. The hole is spherical and has no spin, and the other core electrons are frozen, so there are no multiplets, spin–orbit splittings, satellites or widths. The structures were relaxed beforehand in our DFT code's HSE06. The runs have the one k-point (¼, ¼, ¼). The electron leaves the cell, and the hole's periodic images are removed by this study's own solution of Komsa and Pasquarello's model, with the layers' calculated optical permittivities. That leaves a lone hole at its nearest interface, with the thick layer on each side going on for ever, and with any layer of under 8.5 Å between them as it is. No layer has free carriers. The defect has the lowest form that a search found near its site, from starts that were built by rule or proposed by learned potentials. It's named as it was built, and its bonds show what it became. Only a few of the added and near atoms have a hole. Most near ones were picked for a bond to an added atom or for the largest change of their potential in our DFT code, so they aren't typical. Each charge has the spin that a search for lower electronic states found in our DFT code, and keeps it with the hole. Of the charges that stayed at the defect, those given are up to three that HSE06 has lowest as the Fermi level crosses the gap of Si, with the one at its top, and the neutral one of a bare O vacancy. None under −4 was tried, and those over +4 only for some impurities and added protons. The defect's own images are removed by that model too, with static permittivities, and its cell is lined up with the clean stack at the far atoms. Each binding energy is calculated as a difference from the same line in a gas, and put on an absolute scale by the measured O 1s at 539.9 eV in H₂O (as given in Huang, J. Chem. Theory Comput., 20, 7990, 2024). A shift uses no measured value. The valence edge of Si is its bulk's, at the layer's middle in the clean stack, in each functional's own bands, and a crystal's includes spin–orbit coupling. Its distance from this cell's last filled level is our DFT code's, with r²SCAN's for PBEsol. A measurement from the Fermi level is higher by that level's height over the edge. Against measurements, this study's HSE06 values (r²SCAN's at metals) were off on average by 0.32 eV (28.4%) in 55 shifts of atoms at interfaces or defects (with the right sign in 50 of the 51 of 0.3 eV or more), 0.33 eV (12.1%) in 16 shifts between layers (with the right sign in 16 of the 16 of 0.3 eV or more) and 0.42 eV (42% of a typical shift of 1 eV) in 38 lines counted from another element's or from a metal's Fermi level. Our marks are 25% with nine right signs in ten for each of the first two groups, and 0.5 eV for the third. By those, the first misses. Without GeO₂'s values, whose miss led us to change Ge's PAW file, the first group was 0.29 eV (26.6%) off, and the first misses. 49 more measured values have no calculated one. A measured peak's assignment to a bonding is itself often inferred, and some were measured on another shell, as Ga's and Ge's 3d. Of the shifts in the first two groups, O's 12 were 0.50 eV (32.1%) off. As a test of the frozen core, HSE06's shifts between gas molecules were set against all-electron ΔSCF in PySCF: O 1s was, on average over 15 shifts, 0.02 eV (1%) off. Each value is one atom's, in one small model, and atoms of one bonding differ by a few tenths of an eV in a glass. The core is frozen but for the hole."], "members": [{"member": "a dangling bond on Si, backed by three Si (built at H102), 0.5 Å into the Si from interface 1: O105, 3.6 Å from the defect's centre, with bonds to two Si", "HSE06": -0.01, "r²SCAN": -0.01}, {"member": "a dangling bond on Si, backed by three Si (built at H112), 0.7 Å into the Si from interface 4: O111, 3.4 Å from the defect's centre, with bonds to two Si", "HSE06": -0.01, "r²SCAN": -0.02, "PBEsol": -0.04}, {"member": "a dangling bond on Si, backed by two Si and one O (built at H104), 0.6 Å into the Si from interface 1: O97, 1.6 Å from the defect's centre, with bonds to two Si", "HSE06": -0.09, "r²SCAN": -0.09}, {"member": "a dangling bond on Si, backed by two Si and one O (built at H118), 0.5 Å into the Si from interface 4: O110, 1.7 Å from the defect's centre, with bonds to two Si", "HSE06": -0.07, "r²SCAN": -0.07, "PBEsol": -0.06}], "agreement": {"margin": 0.1, "all methods": {"on_each_member's_sign": {"agree": 0, "disagree": 0, "too_close_to_tell": 4}, "on_each_pair's_order": {"agree": 0, "disagree": 0, "too_close_to_tell": 6}}, "r²SCAN against HSE06": {"on_each_member's_sign": {"agree": 0, "disagree": 0, "too_close_to_tell": 4}, "on_each_pair's_order": {"agree": 0, "disagree": 0, "too_close_to_tell": 6}, "mean_difference": -0.0025, "mean_absolute_difference_as_percent_of_the_mean_size": null, "mean_absolute_difference_in_changes_between_members_as_percent_of_their_mean_size": null}, "PBEsol against HSE06": {"on_each_member's_sign": {"agree": 0, "disagree": 0, "too_close_to_tell": 2}, "on_each_pair's_order": {"agree": 0, "disagree": 0, "too_close_to_tell": 1}, "mean_difference": -0.01, "mean_absolute_difference_as_percent_of_the_mean_size": null, "mean_absolute_difference_in_changes_between_members_as_percent_of_their_mean_size": null}}}]}